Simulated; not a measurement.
{"formula": "TbMoO4Cl", "space_group": "C2/m", "property": "effective masses", "method": {"name": "r²SCAN without spin–orbit coupling or phonons, as the bare bands' conductivity masses, averaged over each edge's carriers at 300 K", "program": "Our DFT code and BoltzTraP2 26.3.1", "known_error": "We have no test with 4f electrons in the core, and in our tests against HSE06 with spin–orbit coupling, r²SCAN's mean masses were 8% off for the electrons of 12 semiconductors and 13% off for the holes of nine, which were mostly too light."}, "notes": ["A carrier's mass is the harmonic mean over directions.", "The distance to the next band is the least at one k-point, among the states within 0.1 eV of the edge.", "Real 4f levels, which are left out, can lie within the gap, and then take the place of a band edge.", "Values are capped at 50 mₑ. A heavier mass is only rough, and the interpolation's noise can make it far too light.", "Coordinates of k are in the reciprocal axes of the conventional cell.", "The remaining notes are on the crystal's structure and ground state.", "Tb is calculated as trivalent, with its 4f electrons held in the core, so their moment and levels are left out. Its PAW file is pslibrary's, regenerated with an added f projector that was set by agreement with VASP.", "The gap in r²SCAN is usually too narrow, but the 4f levels that are left out, above all Pr's and Tb's, can really lie inside a wide gap, and make the real one narrower still."], "structure": {"cell": {"a": 10.259, "b": 7.26, "c": 6.842, "beta": 107.14}, "sites": [["Tb", "4i", 0.2229, 0, 0.1109], ["Mo", "4i", 0.3626, 0, 0.7317], ["O", "4i", 0.2951, 0, 0.4667], ["O", "4i", 0.4592, 0, 0.2017], ["O", "8j", 0.199, 0.3114, 0.1525], ["Cl", "4i", 0.0095, 0, 0.7632]], "relaxed_in": "r²SCAN", "starting_structure": "a calculated one from the Materials Project"}, "values": {"electron_mass_mₑ": 1.5, "electron_masses_by_direction_mₑ": {"at 26° from a": 1.2, "along b": 1.4, "at 26° from the normal to the ab plane": 2.1}, "electron_density_of_states_mass_mₑ": 1.5, "effective_density_of_conduction_states_at_300_K_per_cm3": 4.6e+19, "conduction_bottom_at": "zone-boundary point k = (0, 0, 0.5)", "distance_to_the_next_conduction_band_eV": 0.36, "hole_mass_mₑ": 1.7, "hole_masses_by_direction_mₑ": {"along c": 0.57, "along b": "over 50", "normal to the bc plane": "over 50"}, "hole_density_of_states_mass_mₑ": 9.7, "effective_density_of_valence_states_at_300_K_per_cm3": 7.6e+20, "valence_top_at": "zone-boundary point k = (0.5, 0.5, 0)", "distance_to_the_next_valence_band_eV": 0.23}, "ground_state": {"method": "r²SCAN", "program": "our DFT code", "energy_above_hull_meV_per_atom": 0, "magnetic_order_without_4f_moments": "none"}, "notes_on_the_results": {"notes": ["Holes, whose edge lies at the zone-boundary point k = (0.5, 0.5, 0): 0.57 mₑ along c, 220 along b and 300 normal to the bc plane, with a harmonic mean of 1.71. Their density-of-states mass, with all bands and valleys, is 9.74 mₑ. At the edge's own wavevector, the next band lies 0.48 eV lower. Among the states within 0.1 eV of the edge, that vertical distance falls to about 0.23 eV."]}, "run_times": {"this_property": ["Our DFT code, r²SCAN single point with band energies, 5 runs (14 atoms, 48 k-points): from 7 s (bands at 72 k-points) to 17 s (bands at 320 k-points) on 16 vCPUs (AMD EPYC), summing to 54 s.", "BoltzTraP2, band interpolation and Boltzmann transport (14 atoms, 4 bands, 581 irreducible k-points): 5 s on 4 vCPUs (Intel Xeon).", "Together these used 15 vCPU-minutes."]}}